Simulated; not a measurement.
{"formula": "NiMnSc2O6", "space_group": "P2_1/c", "property": "electric field gradients and quadrupole couplings", "method": {"name": "r²SCAN+U (U = 2.4 eV on Ni and 1.7 eV on Mn)", "program": "our DFT code", "known_error": "In our tests on 74 crystals, none a known magnet or with a U, 83 quadrupole couplings lay typically 10% from the measured ones, but small ones can be far off, and in four salts with nearly degenerate d orbitals Fe's Mössbauer splittings were mostly 1.6 to 3 times too large."}, "notes": ["The gradients are for atoms at rest. Vzz is the tensor's principal value of largest size. A coupling is the size of eQVzz/h, for the isotope's tabulated quadrupole moment Q (Stone, IAEA, INDC(NDS)-0833, 2021). A site's number counts its element's sites in the structure's order.", "The gradient at Ni is less sure than the known error says. In our repeats of gradients over 0.3 × 10²¹ V/m² that passed our other checks, our DFT code's and VASP's sizes differed by over a quarter at 17 of 48 sites of Ni and 12 of 44 of Ir, against 4% of all others.", "The gradients are those of the magnetic state, whose order, uneven filling of the orbitals or slight distortion can give a site a gradient or an asymmetry that the structure's symmetry forbids. Where it makes a site's atoms differ, the largest is given. An NQR line leaves out the hyperfine field of that order, which would split it.", "The remaining notes are on the crystal's structure and ground state.", "In our tests on oxides, the gap in r²SCAN with a U missed measured ones by 0.5 eV on average, and was about as often too wide as too narrow.", "r²SCAN+U can choose the wrong magnetic order, or give one to a crystal that really has none."], "caution": "Some of these results are doubtful; see the notes after them.", "structure": {"cell": {"a": 4.997, "b": 5.346, "c": 8.85, "beta": 123.5}, "sites": [["Ni", "2a", 0, 0, 0], ["Mn", "2d", 0.5, 0, 0.5], ["Sc", "4e", 0.2183, 0.0748, 0.7457], ["O", "4e", 0.1305, 0.1825, 0.436], ["O", "4e", 0.2485, 0.7024, 0.424], ["O", "4e", 0.3997, 0.0597, 0.2608]], "relaxed_in": "r²SCAN+U (U = 2.4 eV on Ni and 1.7 eV on Mn)", "starting_structure": "a calculated one from the Materials Project"}, "values": {"sites": {"Ni": {"Vzz_1e21_V_per_m2": 2.37, "asymmetry": 0.14, "isotope": "61Ni", "quadrupole_coupling_size_MHz": 9.28, "highest_NQR_line_MHz": 4.65}, "Mn": {"Vzz_1e21_V_per_m2": -1.99, "asymmetry": 0.29, "isotope": "55Mn", "quadrupole_coupling_size_MHz": 15.9, "highest_NQR_line_MHz": 4.7}, "Sc": {"Vzz_1e21_V_per_m2": -4.58, "asymmetry": 0.85, "Vzz_axis": "towards a neighbouring O", "isotope": "45Sc", "quadrupole_coupling_size_MHz": 24.4, "highest_NQR_line_MHz": 4.81}, "O1": {"Vzz_1e21_V_per_m2": 6.2, "asymmetry": 0.2, "isotope": "17O", "quadrupole_coupling_size_MHz": 3.84, "highest_NQR_line_MHz": 1.14}, "O2": {"Vzz_1e21_V_per_m2": 6.91, "asymmetry": 0.23, "isotope": "17O", "quadrupole_coupling_size_MHz": 4.28, "highest_NQR_line_MHz": 1.27}, "O3": {"Vzz_1e21_V_per_m2": 6.64, "asymmetry": 0.37, "isotope": "17O", "quadrupole_coupling_size_MHz": 4.11, "highest_NQR_line_MHz": 1.2}}}, "ground_state": {"method": "r²SCAN+U", "program": "our DFT code", "energy_above_hull_meV_per_atom": 22, "magnetic_order": "ferromagnetic"}, "notes_on_the_results": {"notes": ["Where the asymmetry is near 1, Vzz's sign and axis say little."]}, "run_times": {"this_property": ["Our DFT code, r²SCAN+U single point with electric field gradients (20 atoms, 192 k-points, spin-polarised): 24 s on 16 vCPUs (AMD EPYC)."]}}